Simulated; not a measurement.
{"material": "amorphous Si₃₅Ti₇Te₅₈ oxide", "nominal_atomic_percent": {"O": 66.67, "Si": 11.67, "Te": 19.33, "Ti": 2.33}, "how_its_cells_were_made": "The learned potential PET-MAD-S 1.6 cooled 6 melts of about 100 atoms (starting temperature 3500 to 3900 K) at 77 to 85 K/ps, with its pressure corrected to DFT's, to 45% of their starting temperature, and then to 300 K in a few ps. VASP, in r²SCAN+rVV10 without spin, then relaxed each glass's atoms and volume at 0 K. Springs kept the hot anions from pairing. So fast a quench leaves more disorder than a real glass has, and the composition may really crystallise or unmix.", "cell": "Number 4 of 6. One cell's values scatter about the glass's.", "atoms_in_the_cell": {"O": 66, "Si": 12, "Te": 19, "Ti": 2}, "structure": {"method": "A learned potential's quench, last relaxed in r²SCAN+rVV10 by our DFT code.", "cubic_cell_side_angstrom": 11.318, "positions_angstrom": {"O": [[6.69, 6.15, 9.17], [1.25, 9.03, 1.36], [3.29, 1.33, 10.68], [9.74, 4.62, 7.85], [9.14, 2.11, 3.76], [2.62, 10.01, 10.68], [1.36, 0.33, 9.11], [10.66, 4.21, 3.61], [2.74, 7.31, 0.02], [2.39, 4.75, 11.32], [2.31, 2.43, 4.97], [8.09, 0.59, 6.88], [8.5, 8.21, 10.23], [3.26, 10.13, 2.66], [8.18, 1.34, 0.25], [5.72, 10.2, 7.34], [8.1, 5.06, 5.88], [2.01, 5.29, 8.82], [6.27, 4.58, 2.25], [5.78, 1.6, 9.99], [2.35, 7.77, 3.4], [4.24, 3.09, 3.31], [4.95, 5.86, 0.41], [0.62, 8.37, 10.16], [9.13, 9.75, 7.45], [10.1, 10.24, 11.06], [9.42, 8.12, 1.32], [1.8, 3.59, 2.1], [0.4, 1.75, 3.35], [3.98, 8.54, 5.69], [7.03, 2.69, 5.2], [2.27, 5.22, 4.04], [1.08, 3.0, 7.71], [0.14, 8.7, 6.08], [7.7, 5.59, 0.22], [7.18, 7.23, 4.66], [10.62, 1.1, 7.36], [5.75, 9.17, 3.89], [0.83, 9.93, 3.78], [4.28, 0.24, 4.87], [9.17, 6.16, 2.95], [10.91, 7.07, 8.27], [10.56, 1.57, 10.53], [9.97, 10.66, 4.97], [7.66, 9.96, 0.78], [3.16, 1.36, 7.28], [1.15, 11.11, 6.14], [8.37, 6.92, 7.65], [0.42, 5.85, 1.78], [6.62, 2.05, 2.7], [0.85, 5.31, 6.43], [1.15, 0.51, 0.53], [5.32, 9.97, 10.34], [4.88, 2.75, 0.83], [4.22, 3.74, 9.74], [2.13, 8.3, 7.83], [4.51, 8.33, 8.51], [5.46, 6.48, 6.42], [11.3, 6.73, 4.25], [6.77, 3.88, 7.64], [3.26, 4.17, 6.77], [10.23, 2.65, 1.42], [6.71, 7.18, 1.98], [7.43, 10.88, 9.54], [8.57, 2.17, 8.9], [7.41, 0.18, 4.28]], "Si": [[10.75, 5.74, 3.09], [8.94, 9.17, 0.2], [1.78, 4.43, 7.49], [1.91, 9.21, 2.82], [0.2, 10.12, 5.28], [5.48, 3.15, 2.28], [6.35, 5.79, 1.14], [4.51, 2.42, 10.59], [1.85, 8.63, 11.19], [7.57, 1.77, 3.98], [10.45, 2.72, 3.03], [2.13, 0.23, 10.53]], "Te": [[8.44, 6.32, 9.88], [4.94, 10.8, 3.35], [9.04, 2.74, 10.65], [2.34, 5.46, 1.81], [1.75, 6.68, 5.04], [8.28, 3.26, 6.64], [10.01, 6.15, 6.8], [6.45, 0.09, 11.15], [6.27, 9.2, 8.87], [5.28, 7.36, 4.68], [3.68, 9.53, 7.28], [2.37, 2.09, 3.09], [0.36, 8.81, 8.26], [8.24, 7.82, 2.92], [8.25, 10.32, 5.76], [3.92, 2.5, 6.06], [10.6, 0.5, 0.85], [3.55, 5.62, 10.07], [9.31, 0.21, 8.43]], "Ti": [[6.87, 5.73, 7.25], [1.15, 1.18, 7.48]]}}, "density": {"method": "The volume that VASP's r²SCAN+rVV10 gave after the learned potential's quench.", "known_error": "It was 4% from the measured density (root mean square) in 45 oxide glasses and dense films.", "g_per_cm3": 4.48}, "thermal_conductivity": {"method": "Calculated by the harmonic theory of Allen and Feldman, in r²SCAN+rVV10 without spin, by our plane-wave PAW DFT code. That relaxed the cell's atoms again at its volume, to 0.003 eV/Å, and found its force constants by perturbation theory, at 500 eV and Γ. They were interpolated to 4×4×4 wavevectors, with the long-ranged forces of the Born charges. A mode's diffusivity sums its couplings to the others by the heat flux, and we gave that sum's delta function a Gaussian's standard deviation of 1.2 meV, which is four spacings of the lower half of the modes. The modes have Bose–Einstein statistics, and the structure is frozen at every temperature. Anharmonicity, the long free paths of sound waves, any electrons' heat and a film's interfaces are left out.", "known_error": "It usually reads low, and it failed its check on films. For about 55 bulk oxide glasses at room temperature, it gave a median 0.8 of the measured value, and 0.65 to 1.1 for eight in ten. About a quarter of those were measured as diffusivities, which we multiplied by our own heat capacities. For 19 oxide and nitride films the median was 0.8 too, but that range was 0.5 to 1.6, and it predicted the changes between one laboratory's films no better than assuming none. In–Zn and In–Ga–Zn oxides read 0.45 to 0.75, and no oxide of Hf or Zr could be checked. Other temperatures are nearly unchecked, and the cold values can be much lower still, as Si₃N₄'s was at 100 K.", "at_300_k_w_per_m_k": 0.546, "along_x_y_and_z_at_300_k_w_per_m_k": [0.52, 0.563, 0.554], "by_temperature_w_per_m_k": {"100 K": 0.311, "150 K": 0.403, "200 K": 0.467, "250 K": 0.512, "300 K": 0.546, "400 K": 0.59, "500 K": 0.617, "600 K": 0.634}}, "dielectric_response": {"method": "Perturbation theory in r²SCAN+rVV10 by our DFT code, on a shifted 2×2×2 mesh, with the ions' part from the harmonic modes at Γ. One soft mode can dominate that part in a cell.", "known_error": "These weren't themselves checked against measurements. In 356 oxide cells both constants were a median 2% above those of a method in VASP, whose static constant erred by about 25% against measured oxides. That one was 1.6 to 1.8 times too high for five of nine films with much La or Zr, and only 0.4 to 0.6 of the four highest measured constants, those of Nb₂O₅, SrTa₂O₆, LaLuO₃ and a bismuth borate.", "electronic_dielectric_constant": 3.65, "static_dielectric_constant": 12.7, "mean_born_charges_e": {"O": -2.0, "Si": 3.72, "Te": 4.13, "Ti": 4.36}}, "run_times": ["r²SCAN+rVV10 relaxation, perturbation theory with a field and Allen–Feldman sums in our DFT code (99 atoms): 590 s on 16 vCPUs (AMD EPYC)."]}